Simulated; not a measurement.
{"formula": "K4SnSiS6", "space_group": "P1", "property": "refractive index and optical absorption", "method": {"name": "r²SCAN+rVV10 by independent particles, moved to HSE06's gap, without excitons, local fields, phonons or spin–orbit coupling", "program": "dft", "known_error": "In our tests on 54 crystals with direct gaps over 1.2 eV, it missed the refractive index measured below the gap by 3% on average, while Abbe numbers were about a quarter too high, and absorption near the edge was often only half the measured."}, "notes": ["The onsets share the error of HSE06's gap. In our tests on 150 semiconductors to which it gave 1 to 4 eV, HSE06 missed the measured gap by 0.3 eV on average, and was up to about 1 eV too narrow in ionic ones.", "The remaining notes are on the crystal's structure and ground state.", "The gap in r²SCAN+rVV10 is typically 20 to 30% too narrow, by our tests."], "structure": {"cell": {"a": 6.626, "b": 7.218, "c": 8.151, "alpha": 74.72, "beta": 71.91, "gamma": 66.56}, "sites": [["K", "1a", 0, 0, 0], ["K", "1a", 0.1807, 0.4104, 0.2538], ["K", "1a", 0.4489, 0.7441, 0.431], ["K", "1a", 0.7489, 0.6588, 0.8114], ["Sn", "1a", 0.4592, 0.2615, 0.8101], ["Si", "1a", 0.7402, 0.1398, 0.4331], ["S", "1a", 0.2525, 0.6026, 0.8415], ["S", "1a", 0.3964, 0.1488, 0.5761], ["S", "1a", 0.4701, 0.0062, 0.0545], ["S", "1a", 0.7276, 0.3653, 0.2118], ["S", "1a", 0.838, 0.2365, 0.6263], ["S", "1a", 0.9318, 0.8369, 0.4031]], "relaxed_in": "r²SCAN+rVV10", "starting_structure": "a calculated one from the Open Quantum Materials Database"}, "values": {"refractive_index_at_long_wavelengths": 1.96, "electronic_permittivity": 3.83, "refractive_index_at_589_nm": 2.02, "refractive_index_at_589_nm_by_polarisation": {"at 10° from a": 1.94, "at 31° from c": 2.06, "at 34° from b": 2.07}, "birefringence_at_long_wavelengths": 0.116, "birefringence_at_589_nm": 0.136, "abbe_number": 20, "onset_of_direct_absorption_at_1_per_μm_eV": 3.75, "onset_above_band_gap_eV": 0.16, "onset_of_direct_absorption_at_10_per_μm_eV": 4.35, "direct_absorption_at_589_nm_per_μm": 0, "efficiency_of_an_ideal_solar_cell_0.5_μm_thick_by_direct_absorption_percent": 0.4}, "ground_state": {"method": "r²SCAN+rVV10", "program": "dft", "energy_above_hull_meV_per_atom": 7, "magnetic_order": "none"}, "notes_on_the_results": {"notes": ["Every transition is moved up by 0.71 eV, which makes the least direct gap 3.61 eV, as in HSE06. That is also its band gap, to within 0.02 eV.", "The transition across r²SCAN+rVV10's least direct gap, at Γ, is weak: its Kane energy 2|p|²/m is 0.05 eV, as a mean over polarisations. The first transition at that point whose mean Kane energy is 1 eV or more lies 0.38 eV higher.", "Some polarisation reaches 1 per μm at 3.72 eV, and at 3.85 eV all of them do, a spread of 0.12 eV. The first polarisation lies at 15° from a and the last at 7° from c, 89° apart.", "Up to 11 eV, the mean ε₂, smoothed by 0.1 eV, has peaks of 3.0 at 5.0 eV, 5.7 at 6.3 eV and 7.8 at 8.5 eV."]}, "run_times": {"this_property": ["HSE06 single point with band energies (12 atoms, 36 k-points, bands at 7 k-points): 22 s on 16 vCPUs (Intel Xeon).", "r²SCAN+rVV10 single point with independent-particle optics (12 atoms, 60 k-points, 105 bands, k·p interpolation between the k-points): 47 s on 16 vCPUs (Intel Xeon).", "r²SCAN+rVV10 single point with independent-particle optics (12 atoms, 60 k-points, 1 k-point for the optics, 26 empty bands): 35 s on 16 vCPUs (Intel Xeon).", "Together these used 28 vCPU-minutes."]}}